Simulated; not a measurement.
{"formula": "K2BiScSe4", "space_group": "P2/m", "property": "electric field gradients and quadrupole couplings", "method": {"name": "r²SCAN+rVV10", "program": "dft", "known_error": "In our tests on 74 crystals, 83 quadrupole couplings of various elements lay typically 10% from the measured ones, and within 25% four times in five, though small ones can be far off."}, "notes": ["The gradients are for atoms at rest. Vzz is the tensor's principal value of largest size. A coupling is the size of eQVzz/h, for the isotope's tabulated quadrupole moment Q (Stone, IAEA, INDC(NDS)-0833, 2021, and for Bi arXiv:2503.19488). A site's number counts its element's sites in the structure's order. The gradients are calculated with harder PAW data than usual, which can change the gradients at elements other than Bi by about a tenth.", "Spin–orbit coupling is left out, which can move the gradients at and beside Bi. In our tests it moved some heavy elements' by next to nothing, and Bi's in Bi₂Se₃ by over half.", "The remaining notes are on the crystal's structure and ground state.", "Without spin–orbit coupling, the gap in r²SCAN+rVV10 of a compound of Pb, Bi or Po can be far wider than the real one, as it is in PbTe and Bi₂Te₃.", "With spin–orbit coupling a gap in r²SCAN+rVV10 is usually too narrow, so it needn't be nearer the real one than the gap without."], "structure": {"cell": {"a": 7.206, "b": 4.11, "c": 7.891, "beta": 107.21}, "sites": [["K", "1a", 0, 0, 0], ["K", "1e", 0.5, 0.5, 0], ["Bi", "1f", 0, 0.5, 0.5], ["Sc", "1g", 0.5, 0, 0.5], ["Se", "2m", 0.2546, 0, 0.709], ["Se", "2n", 0.2823, 0.5, 0.2997]], "relaxed_in": "r²SCAN+rVV10", "starting_structure": "a calculated one from the Alexandria database"}, "values": {"sites": {"K1": {"Vzz_1e21_V_per_m2": -1.37, "asymmetry": 0.29, "isotope": "39K", "quadrupole_coupling_size_MHz": 2.0, "highest_NQR_line_MHz": 1.02}, "K2": {"Vzz_1e21_V_per_m2": -1.68, "asymmetry": 0.09, "isotope": "39K", "quadrupole_coupling_size_MHz": 2.45, "highest_NQR_line_MHz": 1.22}, "Bi": {"Vzz_1e21_V_per_m2": 4.1, "asymmetry": 0.65, "Vzz_axis": "at 47° to its shortest bond (to Se)", "isotope": "209Bi", "quadrupole_coupling_size_MHz": 41.8, "highest_NQR_line_MHz": 6.73}, "Sc": {"Vzz_1e21_V_per_m2": 0.69, "asymmetry": 0.49, "isotope": "45Sc", "quadrupole_coupling_size_MHz": 3.66, "highest_NQR_line_MHz": 0.765}, "Se1": {"Vzz_1e21_V_per_m2": -9.4, "asymmetry": 0.17}, "Se2": {"Vzz_1e21_V_per_m2": 9.36, "asymmetry": 0.31}}}, "ground_state": {"method": "r²SCAN+rVV10", "program": "dft", "energy_above_hull_meV_per_atom": 11, "magnetic_order": "none"}, "notes_on_the_results": {"notes": ["By Löwdin's projections, Bi's p orbital along the axis of Vzz holds 0.73 electrons, and the two across it 0.76 each on average. These counts move charge from anions to cations, so they compare only between sites with like neighbours, and to about 0.03 electron. In our tests an imbalance of under 0.2 electron followed the gradient poorly."]}, "run_times": {"this_property": ["r²SCAN+rVV10 single point with electric field gradients (8 atoms, 168 k-points, 800 eV cutoff): 31 s on 4 vCPUs (AMD EPYC).", "r²SCAN+rVV10 single point (8 atoms, 168 k-points): 39 s on 4 vCPUs (Intel Xeon).", "Together these used 4.7 vCPU-minutes."]}}